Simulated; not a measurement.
{"material": "amorphous Si₅₂Li₂₃B₁₆La₉ oxide", "nominal_atomic_percent": {"B": 6.32, "La": 3.56, "Li": 9.09, "O": 60.47, "Si": 20.55}, "how_its_cells_were_made": "The learned potential PET-MAD-S 1.6 cooled 6 melts of about 99 atoms (starting temperature 3900 to 4300 K) at 110 to 120 K/ps, with its pressure corrected to DFT's, to 45% of their starting temperature, and then to 300 K in a few ps. VASP, in r²SCAN+rVV10 without spin, then relaxed each glass's atoms and volume at 0 K. Springs kept the hot anions from pairing. So fast a quench leaves more disorder than a real glass has, and the composition may really crystallise or unmix.", "cell": "Number 3 of 6. One cell's values scatter about the glass's.", "atoms_in_the_cell": {"B": 6, "La": 3, "Li": 9, "O": 60, "Si": 21}, "structure": {"method": "A learned potential's quench, last relaxed in r²SCAN+rVV10 by our DFT code.", "cubic_cell_side_angstrom": 10.663, "positions_angstrom": {"B": [[6.39, 3.96, 10.28], [4.99, 5.59, 8.84], [1.29, 0.76, 8.06], [8.6, 5.99, 1.14], [0.67, 8.92, 5.06], [10.12, 10.56, 6.56]], "La": [[8.62, 7.13, 5.07], [8.2, 1.42, 0.89], [4.77, 8.3, 3.88]], "Li": [[9.66, 2.36, 6.73], [8.69, 2.19, 4.12], [5.57, 1.34, 3.99], [0.87, 0.34, 0.28], [9.79, 8.7, 0.08], [4.18, 7.33, 6.96], [7.75, 9.59, 9.28], [3.17, 5.61, 4.98], [0.94, 6.68, 3.15]], "O": [[8.58, 5.53, 8.63], [7.34, 0.74, 3.82], [0.08, 9.38, 6.19], [1.1, 9.66, 3.99], [4.72, 9.0, 6.17], [9.68, 5.22, 0.84], [6.44, 0.47, 6.93], [8.59, 7.34, 0.91], [2.09, 1.78, 4.46], [0.79, 3.56, 3.09], [5.71, 3.84, 5.92], [7.31, 0.91, 9.36], [9.05, 0.35, 5.8], [8.03, 3.09, 2.61], [1.08, 4.06, 10.35], [9.99, 3.4, 8.56], [10.32, 6.56, 7.01], [3.56, 8.85, 10.12], [7.29, 5.19, 4.27], [7.69, 3.57, 10.03], [2.97, 6.48, 3.22], [9.24, 9.48, 3.64], [5.35, 2.48, 8.19], [3.41, 4.33, 1.5], [10.44, 1.09, 3.13], [7.15, 6.15, 6.53], [9.77, 3.32, 5.14], [1.13, 5.04, 5.3], [1.51, 6.15, 1.18], [5.58, 4.13, 2.89], [8.0, 9.78, 0.73], [10.32, 1.8, 10.65], [0.7, 7.55, 4.91], [9.94, 5.66, 3.65], [6.16, 8.19, 10.64], [4.35, 4.88, 7.89], [4.31, 0.83, 5.59], [9.04, 8.22, 8.81], [1.72, 10.41, 9.07], [0.15, 9.69, 1.42], [0.22, 6.49, 9.57], [6.67, 8.15, 2.6], [7.79, 2.87, 7.56], [7.29, 9.01, 5.2], [1.98, 1.33, 1.91], [4.14, 6.75, 0.89], [4.67, 6.91, 8.93], [2.06, 0.65, 6.84], [5.7, 3.17, 0.48], [4.3, 10.57, 8.26], [4.45, 1.92, 2.29], [3.27, 3.02, 6.47], [2.48, 6.78, 6.68], [3.9, 10.06, 2.53], [10.51, 0.63, 7.63], [3.62, 0.65, 0.09], [7.44, 5.45, 1.62], [4.93, 6.24, 5.13], [5.89, 5.08, 9.72], [1.5, 2.05, 8.7]], "Si": [[6.76, 1.63, 8.05], [10.58, 10.1, 2.91], [1.07, 6.45, 6.15], [3.5, 0.69, 1.72], [4.65, 7.71, 10.36], [6.2, 5.36, 5.53], [2.86, 1.58, 5.85], [7.3, 8.4, 1.17], [3.04, 5.92, 1.74], [7.19, 4.41, 2.84], [10.62, 4.36, 4.31], [4.67, 3.49, 7.12], [4.71, 3.42, 1.75], [1.16, 1.99, 3.16], [4.94, 10.45, 6.76], [0.46, 5.47, 0.13], [0.41, 2.77, 9.62], [8.1, 10.26, 4.62], [9.65, 6.8, 8.52], [8.49, 3.94, 8.62], [3.29, 10.31, 9.49]]}}, "density": {"method": "The volume that VASP's r²SCAN+rVV10 gave after the learned potential's quench.", "known_error": "It was 4% from the measured density (root mean square) in 45 oxide glasses and dense films.", "g_per_cm3": 2.87}, "thermal_conductivity": {"method": "Calculated by the harmonic theory of Allen and Feldman, in r²SCAN+rVV10 without spin, by our plane-wave PAW DFT code. That relaxed the cell's atoms again at its volume, to 0.003 eV/Å, and found its force constants by perturbation theory, at 500 eV and Γ. They were interpolated to 4×4×4 wavevectors, with the long-ranged forces of the Born charges. A mode's diffusivity sums its couplings to the others by the heat flux, and we gave that sum's delta function a Gaussian's standard deviation of 1.5 meV, which is four spacings of the lower half of the modes. The modes have Bose–Einstein statistics, and the structure is frozen at every temperature. Anharmonicity, the long free paths of sound waves, any electrons' heat and a film's interfaces are left out.", "known_error": "It usually reads low, and it failed its check on films. For about 55 bulk oxide glasses at room temperature, it gave a median 0.8 of the measured value, and 0.65 to 1.1 for eight in ten. About a quarter of those were measured as diffusivities, which we multiplied by our own heat capacities. For 19 oxide and nitride films the median was 0.8 too, but that range was 0.5 to 1.6, and it predicted the changes between one laboratory's films no better than assuming none. In–Zn and In–Ga–Zn oxides read 0.45 to 0.75, and no oxide of Hf or Zr could be checked. Other temperatures are nearly unchecked, and the cold values can be much lower still, as Si₃N₄'s was at 100 K.", "at_300_k_w_per_m_k": 0.864, "along_x_y_and_z_at_300_k_w_per_m_k": [0.901, 0.872, 0.818], "by_temperature_w_per_m_k": {"100 K": 0.412, "150 K": 0.585, "200 K": 0.708, "250 K": 0.797, "300 K": 0.864, "400 K": 0.954, "500 K": 1.01, "600 K": 1.05}}, "dielectric_response": {"method": "Perturbation theory in r²SCAN+rVV10 by our DFT code, on a shifted 2×2×2 mesh, with the ions' part from the harmonic modes at Γ. One soft mode can dominate that part in a cell.", "known_error": "These weren't themselves checked against measurements. In 356 oxide cells both constants were a median 2% above those of a method in VASP, whose static constant erred by about 25% against measured oxides. That one was 1.6 to 1.8 times too high for five of nine films with much La or Zr, and only 0.4 to 0.6 of the four highest measured constants, those of Nb₂O₅, SrTa₂O₆, LaLuO₃ and a bismuth borate.", "electronic_dielectric_constant": 2.56, "static_dielectric_constant": 7.18, "mean_born_charges_e": {"B": 2.3, "La": 3.85, "Li": 1.08, "O": -1.71, "Si": 3.22}}, "run_times": ["r²SCAN+rVV10 relaxation, perturbation theory with a field and Allen–Feldman sums in our DFT code (99 atoms): 298 s on 16 vCPUs (AMD EPYC)."]}